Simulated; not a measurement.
{"formula": "CoAlSi", "space_group": "P2_1/m", "property": "surface energy and work function", "of": {"face": "(0 0 1)", "termination": "Al, with CoSi at 1.34 Å beneath it as cut"}, "method": {"name": "r²SCAN on a slab", "program": "dft", "known_error": "In our r²SCAN tests, work functions were 0.2 eV too low on average and up to 0.7 (37 faces of 16 crystals), and five elements' mean surface energies within 21% of measurement; compounds' are untested."}, "notes": ["The slab has no spin, so any moment that Co would take up at the face is left out.", "The surface stress is rough: in our test on one face of a metal, it went from 0.8 to 1.9 N/m with the mesh and the thickness.", "The cut breaks 11.4 Al–Al (2.72 Å), 11.4 Al–Si (2.67 Å) and 11.4 Co–Al (2.41 Å) bonds per nm², for the two new faces together.", "The slab is bare and stoichiometric. A learned potential (PET-OMat) chose its cut and starting positions, from which r²SCAN relaxed it. A reconstruction may have been missed, and no other thickness was tried.", "The remaining notes are on the crystal's structure and ground state.", "r²SCAN puts the magnetic metals Cr, Fe and Co too low in energy beside many of their compounds, so one that has been made can seem unstable, most of all where that element is among its competing phases."], "structure": {"cell": {"a": 4.54, "b": 3.862, "c": 4.836, "beta": 108.68}, "sites": [["Co", "2e", 0.1217, 0.25, 0.3876], ["Al", "2e", 0.1496, 0.25, 0.8988], ["Si", "2e", 0.6208, 0.25, 0.399]], "relaxed_in": "r²SCAN", "starting_structure": "a calculated one from the Alexandria database", "slab": {"atoms": 18, "thickness_A": 13.7, "surface_cell": {"a": 3.86, "b": 4.54, "gamma": 90.0}}}, "values": {"surface_energy_J_per_m2": 1.59, "work_function_eV": 3.89, "tensile_surface_stress_averaged_over_directions_N_per_m": 1.6, "outer_atoms_move_out_from_slab_middle_A": {"Al": -0.07}}, "ground_state": {"method": "r²SCAN", "program": "dft", "energy_above_hull_meV_per_atom": 67, "magnetic_order": "none"}, "run_times": {"this_property": ["The learned potential PET-OMat, first guess at the structure, which DFT may not use (6 atoms): 10 s on 4 vCPUs (AMD EPYC).", "The learned potential PET-OMat, screening and relaxations of candidate slabs, 3 runs (at most 112 atoms): from 44 s (1 face) to 1.7 min (14 faces) on 16 vCPUs, summing to 3.2 min.", "r²SCAN relaxation in a fixed cell, 2 runs (80 k-points, cell with vacuum): 40 s (24 atoms, 6 steps) and 66 s (18 atoms, 5 steps) on 4 vCPUs.", "r²SCAN relaxation in a fixed cell (24 atoms, 64 k-points, cell with vacuum, 5 steps): 17 s on 16 vCPUs (AMD EPYC).", "r²SCAN single point, 2 runs (24 atoms, cell with vacuum): 24 s (144 k-points) and 27 s (168 k-points) on 16 vCPUs (AMD EPYC).", "r²SCAN single point, 4 runs: from 17 s (6 atoms, 2,520 k-points) to 70 s (18 atoms, 168 k-points, cell with vacuum) on 4 vCPUs, summing to 2.4 min.", "Together these used 87 vCPU-minutes.", "These runs were for 3 cuts of its faces together."]}}